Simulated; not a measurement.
{"formula": "ScCo", "space_group": "Pm-3m", "property": "phonon spectrum", "method": {"name": "harmonic phonons by finite displacements in r²SCAN", "program": "The DFT code for the forces and phonopy 4.13 for the interpolation, with our own scripts for the force constants and sums", "known_error": "In our tests on crystals that r²SCAN makes magnetic metals, the highest optical frequency at Γ, without any longitudinal shift, was typically 4% from the measured one and at worst 19% (12 crystals), but it gave a stable ferromagnet (hcp Co) a large imaginary mode in two programs."}, "notes": ["The force constants are from frozen waves at 10 distinct wavevectors, on a superlattice that is at least 10 Å across.", "Its magnetic state has less symmetry than its space group, as has any distortion that comes with it, which can split modes, and where it makes two kinds of one named point, the softer is listed.", "The electrons are smeared by 0.15 eV, which weakens any anomaly that comes from the Fermi surface.", "The sums over the modes are given whether or not the crystal survives to each temperature, and leave out anharmonicity, thermal expansion, the electrons' part and the spins' part.", "The k-points can move a metal's low modes far: in our tests a denser mesh raised one by half in one metal, and made a large imaginary one real in another.", "The spectrum is that of this magnetic state, and weak moments that the real metal lacks could hide an instability.", "An instability that the Fermi surface causes between the calculated wavevectors could be missed, as could a weak one to a uniform strain.", "The Debye temperature is that of a Debye spectrum with the same mean frequency, and can lie far from the usual one, which rests on the sound waves.", "The dispersion's lines are in the reciprocal axes of the conventional cell, and run from Γ up to the wave that doubles the primitive cell. A point with * is interpolated, which is least sure for the lowest branches, and can make a real mode imaginary. The moments make some equivalent directions unlike. Each line is only one of those, and its indices don't say which.", "The remaining notes are on the crystal's structure and ground state.", "r²SCAN can give a metal moments that are too large, or that the real one lacks, and can choose the wrong order."], "caution": "The crystal's structure or ground state is in some doubt; see the notes after the results.", "values": {"has_imaginary_modes": false, "highest_frequency_cm-1": 314, "optical_frequencies_at_gamma_cm-1": [220, 229, 229], "frequencies_at_zone_boundary_cm-1": {"M": [143, 143, 146, 193, 280, 280], "X": [145, 164, 172, 176, 181, 302], "R": [174, 184, 184, 269, 269, 287]}, "dispersion_cm-1": {"(ζ, 0, 0)": {"ζ = 0": [0, 0, 0, 220, 229, 229], "ζ = 1/8*": [42, 45, 78, 217, 227, 239], "ζ = 1/4*": [84, 89, 137, 206, 217, 263], "ζ = 3/8*": [122, 132, 171, 188, 199, 290], "ζ = 1/2": [145, 164, 172, 176, 181, 302]}, "(ζ, ζ, 0)": {"ζ = 0": [0, 0, 0, 220, 229, 229], "ζ = 1/8*": [59, 61, 108, 213, 235, 236], "ζ = 1/4": [107, 112, 175, 197, 246, 252], "ζ = 3/8*": [134, 143, 166, 189, 269, 272], "ζ = 1/2": [143, 143, 146, 193, 280, 280]}, "(ζ, ζ, ζ)": {"ζ = 0": [0, 0, 0, 220, 229, 229], "ζ = 1/8*": [75, 79, 126, 227, 229, 230], "ζ = 1/4*": [137, 139, 183, 228, 238, 242], "ζ = 3/8*": [168, 173, 174, 254, 256, 272], "ζ = 1/2": [174, 184, 184, 269, 269, 287]}}, "density_of_states": {"bin_width_cm-1": 20, "percent_of_modes": [0, 0, 1, 1, 2, 4, 7, 15, 18, 12, 9, 8, 9, 9, 5, 1]}, "mean_frequency_cm-1": 193, "mean_frequency_by_element_cm-1": {"Sc": 219, "Co": 168}, "debye_temperature_of_the_mean_frequency_K": 370, "widest_gap_cm-1": 0, "zero_point_energy_meV_per_atom": 35.9, "vibrational_free_energy_meV_per_atom": {"50 K": 36, "100 K": 34, "200 K": 19, "298 K": -6, "600 K": -125, "1000 K": -342}, "vibrational_entropy_J_per_K_mol_atoms": {"50 K": 1.4, "100 K": 7.5, "200 K": 19.9, "298 K": 28.8, "600 K": 45.5, "1000 K": 58.1}, "isochoric_heat_capacity_J_per_K_mol_atoms": {"50 K": 4.2, "100 K": 13.8, "200 K": 21.1, "298 K": 23.1, "600 K": 24.5, "1000 K": 24.8}, "isochoric_specific_heat_at_298_K_J_per_g_K": 0.445, "mean_on_site_force_constant_N_per_m": {"Sc": 135, "Co": 102}, "rms_displacement_along_one_axis_at_298_K_Å": {"Sc": 0.073, "Co": 0.076}, "rms_displacement_along_one_axis_at_0_K_Å": {"Sc": 0.044, "Co": 0.043}}, "measured": ["Measured: Debye temperature 446 K (CsCl type, calorimetric, extrapolated to 0 K)."], "structure": {"cell": {"a": 3.138}, "sites": [["Sc", "1a", 0, 0, 0], ["Co", "1b", 0.5, 0.5, 0.5]], "relaxed_in": "r²SCAN", "starting_structure": "a measured one from the Crystallography Open Database"}, "ground_state": {"method": "r²SCAN", "program": "dft", "energy_above_hull_meV_per_atom": 0, "magnetic_order": "antiferromagnetic"}, "notes_on_the_results": {"notes": ["The zone's boundary is listed only where a wave doubles the cell. The softest mode there has 90% of its kinetic energy on Co. Co moves furthest.", "The spectrum has no gap wider than 6 cm⁻¹.", "The forces are those of its calculated antiferromagnetic order at 0 K.", "The remaining notes are on the crystal's structure and ground state.", "In its magnetic order, a distortion strains the crystal by up to 1.5%, which is averaged out in the structure that is given."]}, "run_times": {"this_property": ["r²SCAN single point (4 atoms, 4,096 k-points, spin-polarised): 52 s on 4 vCPUs (AMD EPYC).", "r²SCAN single point, 16 runs (spin-polarised): from 66 s (4 atoms, 4,096 k-points) to 6.6 min (16 atoms, 1,024 k-points) on 16 vCPUs (AMD EPYC), summing to 50 min.", "phonopy, phonon spectrum and thermal properties from given force constants (2 atoms): 3 s on 4 vCPUs (AMD EPYC).", "phonopy, phonon density of states from given force constants (2 atoms): 3 s on 4 vCPUs (AMD EPYC).", "phonopy, phonon dispersion from given force constants (2 atoms): 2 s on 4 vCPUs (AMD EPYC).", "Together these used 13 vCPU-hours."]}}